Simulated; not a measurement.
{"formula": "Sr2TaN3", "space_group": "C2/c", "property": "point defect", "of": {"defect": "W on Ta's site"}, "method": {"name": "HSE06 supercell at one k-point, with the atoms held where r²SCAN left them after a search in PBEsol, and corrected for its size", "program": "VASP 6.6.1, with our DFT code for the band gap and the permittivities, and pydefect 0.10.1 for the correction", "known_error": "Twenty donors' levels were 0.13 eV from measured ones on average, but the eight deeper than 0.1 eV were 0.3 off and the worst 1.2."}, "notes": ["Charges from +1 to −1 were calculated, in a supercell of 72 atoms whose images lie 10.6 Å apart. There, at one mean-value k-point, away from Γ, VASP relaxed twelve defect structures with PBEsol, and then, with r²SCAN, the best at each charge that the defect held. A relaxation stops, often at its first step in the second functional, once it is predicted to gain under 4 meV more in the first or 8 meV in the second, and that gain is counted. One that runs out of steps may have up to 50 meV left. The size correction (after Kumagai and Oba) uses a static permittivity of 12.4 to 15.8 by axis.", "Where W has a partly filled d or f shell, its levels are less sure, since its structures and spins come from semilocal functionals, and a hybrid too can misplace such a shell.", "Only the nearest neighbours are listed, so longer bonds may be left out.", "The remaining notes are on the crystal's structure and ground state.", "The gap in r²SCAN is typically 20 to 30% too narrow, by our tests."], "caution": "Some of these results are doubtful; see the notes after them.", "values": {"host_band_gap_eV": 3.51, "stable_charges": [1, 0, -1], "transition_levels": [{"charges": "+1/0", "above_valence_band_eV": 2.83, "below_conduction_band_eV": 0.69}, {"charges": "0/-1", "above_valence_band_eV": 3.07, "below_conduction_band_eV": 0.44}]}, "structure": {"cell": {"a": 6.014, "b": 11.276, "c": 12.593, "beta": 92.23}, "sites": [["Sr", "8f", 0.2309, 0.116, 0.4234], ["Sr", "8f", 0.2445, 0.2013, 0.8594], ["Ta", "8f", 0.2347, 0.4982, 0.3364], ["N", "4e", 0, 0.5822, 0.25], ["N", "4e", 0, 0.9999, 0.25], ["N", "8f", 0.1714, 0.3373, 0.3745], ["N", "8f", 0.2117, 0.0934, 0.0411]], "relaxed_in": "r²SCAN", "starting_structure": "a measured one from the Crystallography Open Database"}, "ground_state": {"method": "r²SCAN", "program": "our DFT code", "energy_above_hull_meV_per_atom": 0, "magnetic_order": "none"}, "notes_on_the_results": {"notes": ["VASP then ran HSE06 on four of the defect's structures and on the perfect cell, with the atoms held. Those are the states that were stable in r²SCAN or might become so, with any other spin that lay lowest in PBEsol but that neither of the two could hold, and the hybrid hasn't tested any other charge. The valence-band top is the perfect cell's highest level, moved by r²SCAN's step from its k-point to the true top, and the gap of 3.5 eV is HSE06's by our DFT code. These values leave out spin–orbit coupling, which hardly changes the ground state's gap.", "As the Fermi level rises through the gap, the defect's charge goes from +1 to 0, then −1. (+1/0) lies 2.83 eV above the valence-band top and 0.69 eV below the conduction-band bottom. (0/−1) lies 3.07 eV above the valence-band top and 0.44 eV below the conduction-band bottom.", "Counting from the valence-band top, the study from r²SCAN's energies, in the same gap, has (+1/0) at 2.60 eV; (0/−1) unsettled at 3.23 eV. That study's energy at a charge of 0 isn't plain r²SCAN's, whose self-interaction tends to spread a carrier. The trapped electron's energy is taken from its orbital, as calculated in the same structure without that carrier.", "At a charge of +1, it has 4 N at 1.83 to 1.92 Å, where Ta had 4 N at 1.90 to 1.99 Å. At a charge of 0, with one unpaired electron and 64% of the atoms' spin on one W, it has 4 N at 1.84 to 2.01 Å, where Ta had 4 N at 1.90 to 1.99 Å. At a charge of −1, it has 4 N at 1.85 to 2.08 Å, where Ta had 4 N at 1.90 to 1.99 Å.", "With self-interaction taken out, the study in r²SCAN traps an electron 0.91 eV from the conduction-band bottom, at a charge of 0. Methods can differ by half an eV or more on such a carrier, even on one structure.", "The charge 0 is stable by only 0.12 eV, which is within this method's error, so it may not be stable at all. In the study in r²SCAN, the last electron at a charge of −1 is bound hardly more deeply, if at all, than one that traps itself in the perfect crystal, which gains perhaps 0.22 eV with its self-interaction avoided. So it may belong or pass to the host, and that charge may not be stable. HSE06 often makes so wide a gap too narrow, by a few tenths of an eV or, in the widest, by over 2 eV, so levels may lie further from one edge or both than is given, and one just inside the true gap may be missed.", "The remaining notes are on the crystal's structure and ground state.", "An estimate puts this formula's other structure higher. It rests on a stored DFT result in our DFT code's r²SCAN+rVV10, shifted by a fit to the scale of our DFT code's r²SCAN. Only the shift depends on a structure that a learned potential relaxed."]}, "run_times": {"this_property": ["Our DFT code, r²SCAN single point (24 atoms, 24 k-points): 18 s on 4 vCPUs (AMD EPYC).", "Our DFT code, HSE06 single point with band energies (24 atoms, 24 k-points, bands at 6 k-points): 3.8 min on 16 vCPUs (AMD EPYC).", "Our DFT code, r²SCAN single point with band energies (24 atoms, 50 k-points, bands at 4 k-points): 10 s on 16 vCPUs (AMD EPYC).", "Our DFT code, r²SCAN DFPT Γ-point phonons, permittivity and Born charges with their ground state (24 atoms, 40 k-points, further k-points of its own for the field's response): 67 s on 16 vCPUs (AMD EPYC).", "pydefect, finite-size charge corrections, 20 runs: 2 to 5 s each on 4 vCPUs, summing to 58 s.", "Its runs, timed or not, include those on the perfect crystal, and the semilocal search for the defect's structures."]}}